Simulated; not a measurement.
{"fragment": "CCCC", "formula": "C4", "face": "CsCl-type RuSi(110)", "about": "Part of a survey of atoms and small clusters of C, B, Si and P, some with N or O, which a precursor or co-reactant might leave in the thermal atomic layer deposition of RuSi on itself. The slab was cut from the crystal at rev-vdW-DF2's lattice (a = 2.931 Å), and is 6.3 Å thick, with its lowest 50% of atoms held and Ru and Si outermost. In rev-vdW-DF2 it had the lowest surface energy of 8 endings of 5 low-index faces that aren't polar, each in its smallest cell, at chemical potentials midway between those of the film's equilibria with its two neighbouring solids. In rev-vdW-DF2's tests of this slab with Cl, CO and an adatom, a finer k-mesh than the energies' moved an energy of adsorption by up to 0.03 eV (1.5%), a wider cell (where the site was the same) by 0.02 eV (1.1%), and more held layers by 0.04 eV (2.2%), where the percentages are of those energies' mean size. The film is taken to be this form of the crystal, though it may grow in another, or be amorphous.", "method": "Plane-wave PAW DFT. rev-vdW-DF2 made the structures and vibrations, from starts that learned potentials proposed, and r²SCAN+rVV10, optB88-vdW and RPBE are single points on those structures. optB88-vdW is close kin to rev-vdW-DF2, so their agreement shows little, and RPBE has no dispersion, so it binds large fragments too weakly. A star marks what is adsorbed. Each fragment is alone in its cell on a clean face, where a film that grows is crowded and rough. Energies are electronic, with no zero-point energy unless they say so. The slab is Ru32Si32, with its lowest 32 atoms held, in a cell of 0.97 nm² by 22.5 Å, with a dipole correction. Its k-mesh is 2×2 shifted for structures and 3×3 for energies, which are extrapolated from a Gaussian smearing of 0.2 eV. Each energy had a search for lower electronic states. rev-vdW-DF2's also tested for a magnet, and the other methods have spin only where it found one. Free molecules and solids were relaxed in rev-vdW-DF2 too, in cells and meshes of their own, and each method has one cutoff for them and the slab. Atoms count as bonded within 1.22 times the sum of their covalent radii plus 0.1 Å, and hollows of different stacking aren't told apart. Wavenumbers are with the slab held still, so by the reduced mass the stretch of a bond to one of its atoms is too low, by up to about half where that atom is much the lighter.", "search": "The learned potential PET-MAD relaxed 112 starts, which were made by docking it at random sites. It then tried 64 changes to the lowest. Another learned potential relaxed 144 more starts. DFT relaxed 5 of the proposed structures.", "known_errors": ["Against 9 binding energies of H, O and small molecules on Ru, Rh and Ir, derived from measurements, the mean absolute error was 0.33 eV (29% of the mean size) in rev-vdW-DF2, 0.49 (43%) in r²SCAN+rVV10, 0.33 (29%) in optB88-vdW and 0.29 (25%) in RPBE. In rev-vdW-DF2, all of them were too strong. RPBE's error is mostly that of NH₃ and two alkanes, which it binds too weakly or not at all. In rev-vdW-DF2, 7 differences between them of over 0.2 eV (0.61 on average) were 25% off, and 100% had the right sign. So rev-vdW-DF2 missed our pass mark (0.2 eV and 25%, with differences under 50% off and 85% right in sign). Trends between faces are barely tested. No measured case had a halogen, a precursor or a large ligand, or was on Mo or a compound.", "No measured case had B, Si, P, a bare cluster or a C–C scission, and the error in an energy of formation grows with each atom.", "A random 75 early fragments were searched again, about three times as hard and from another seed. In rev-vdW-DF2 that found a state over 0.1 eV lower (3% of a mean formation energy) in 6 of them, by at most 0.8 eV. The larger ones among them had had about 50 to 65 starts on PET-MAD, where later ones have 112."], "first_starts_that_became_something_else_on_PET-MAD": {"cyclo[C(C)CC]*": 1}, "formation_energy_eV": {"reaction": "4 CH4(g) → CCCC* + 8 H2(g)", "rev-vdW-DF2": 8.32, "r²SCAN+rVV10": 9.15, "optB88-vdW": 8.21, "RPBE": 9.68, "range": "1.47 eV, 17% of their mean size (0.94 eV without RPBE)", "signs": "agree"}, "formation_energy_per_atom_eV": {"rev-vdW-DF2": 2.08, "r²SCAN+rVV10": 2.29, "optB88-vdW": 2.05, "RPBE": 2.42}, "in_rev-vdW-DF2": {"bonded": "C to 2 Ru and 1 Si (×2); C to 1 Ru (×2)", "bonds_to_the_slab_Å": {"C1–Si(s)": [1.86], "C1–Ru(s)": [2.11, 2.27], "C2–Ru(s)": [2.19], "C3–Ru(s)": [2.2], "C4–Si(s)": [1.86], "C4–Ru(s)": [2.08, 2.25]}, "own_bonds_Å": {"C1–C2": 1.39, "C2–C3": 1.28, "C3–C4": 1.38}, "bader_charge_e": -2.11, "bader_charges_e": {"C1": -0.88, "C2": -0.2, "C3": -0.17, "C4": -0.86}, "work_function_eV": {"clean": 5.14, "with_it": 4.96}, "d_band_centre_of_the_bonded_atoms_when_clean_eV": -1.33, "largest_move_of_a_slab_atom_Å": 1.09, "wavenumbers_cm-1": "234 302 320 384 432 443 526 557 597 990 1294 1783", "poses_and_their_eV_above_it_on_the_structures_mesh": [["C to 2 Ru and 1 Si (×2); C to 1 Ru (×2)", 0.0], ["C to 2 Ru and 1 Si (×2); C to 1 Ru (×2)", 0.18], ["C to 2 Ru and 1 Si (×2); C to 1 Ru; C to 1 Si", 0.21], ["C to 2 Ru and 1 Si; C to 1 Ru (×3)", 0.41], ["C to 1 Ru (×3); C to 2 Ru and 1 Si", 0.41]], "structure_Å": "C1 0.00 0.00 1.36; C2 1.12 0.47 2.03; C3 2.26 1.06 1.98; C4 3.23 1.60 1.18; Si(s) -1.40 1.15 0.92; Ru(s) 1.53 0.86 -0.09; Ru(s) 0.02 -1.57 -0.06; Si(s) 4.39 0.64 0.09; Ru(s) 3.17 3.25 -0.09"}, "notes_on_the_results": {"doubts": ["It moves an atom of the slab by 1.09 Å, so it doesn't simply lie on the face as that was cut."]}, "run_times": ["a search for a fragment's poses with the learned potential PET-MAD (68 atoms): 201 s on 16 vCPUs (AMD EPYC).", "relaxations with a learned potential, and not DFT (68 atoms): 18 s on one shared H100.", "rev-vdW-DF2 relaxation of a slab, 6 runs (64 to 68 atoms): 22 to 238 s each on 16 vCPUs (AMD EPYC, Intel Xeon).", "rev-vdW-DF2 single point on a slab, with a search for lower electronic states, 3 runs (64 to 68 atoms): 13 to 178 s each on 16 vCPUs (AMD EPYC).", "r²SCAN+rVV10 single point on a slab, with a search for lower electronic states, 2 runs (64 to 68 atoms): 57 to 187 s each on 16 vCPUs (AMD EPYC, Intel Xeon).", "optB88-vdW single point on a slab, with a search for lower electronic states, 2 runs (64 to 68 atoms): 25 to 66 s each on 16 vCPUs (AMD EPYC, Intel Xeon).", "RPBE single point on a slab, with a search for lower electronic states, 2 runs (64 to 68 atoms): 15 to 18 s each on 16 vCPUs (AMD EPYC).", "rev-vdW-DF2 force constants of an adsorbate by finite differences in the DFT code (68 atoms): 268 s on 16 vCPUs (AMD EPYC)."]}